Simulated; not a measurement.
{"formula": "NiCl2", "space_group": "R-3m", "property": "magnetic ordering temperature, exchange couplings and magnons", "method": {"name": "r²SCAN+U+rVV10 (U = 2.4 eV on Ni) fit to collinear orders' energies, with a classical Monte Carlo", "program": "The DFT code and UppASD 6.0.2", "known_error": "On oxides and fluorides with a U it was mostly too low, and came within a quarter of the measured ordering temperature for 7 of 9 in our first test but only 1 of 11 in a second, where it gave 0.1 to 2 times the measured one, and it was far too high for a ferromagnetic iodide."}, "notes": ["The couplings are from the energies of collinear orders, with the relaxed crystal held. 16 runs were made, in cells of up to 12 atoms. The k-meshes have 40 to 100 points.", "The magnons are from linear spin-wave theory without anisotropy.", "The Curie–Weiss temperature is much rougher than an ordering temperature, and can have the wrong sign where couplings compete.", "A coupling's neighbours are the number of such pairs that an atom of its first site has, on average.", "With the same couplings, quantum spins S would have mean-field and Curie–Weiss temperatures (S + 1)/S times as large as these classical ones.", "With a U the couplings and magnons may still be too strong. Classical spins order too low, which can hide that in the temperature.", "The remaining notes are on the crystal's structure and ground state.", "In our tests on five chlorides and bromides, the gap in r²SCAN with a U was up to 1.5 eV too narrow.", "r²SCAN+U+rVV10 can choose the wrong magnetic order, or give one to a crystal that really has none."], "structure": {"cell": {"a": 3.467, "c": 17.229}, "sites": [["Ni", "3a", 0, 0, 0], ["Cl", "6c", 0, 0, 0.2562]], "relaxed_in": "r²SCAN+U+rVV10 (U = 2.4 eV on Ni)", "starting_structure": "a measured one from the Crystallography Open Database"}, "values": {"neel_temperature_K": 40, "mean_field_temperature_K": 73, "curie_weiss_temperature_K": 64, "model_keeps_the_order": true, "magnon_bandwidth_meV": 31, "fastest_magnon_speed_km_per_s": 1.1, "mean_spins_with_what_they_induce_μB": {"Ni": 2.0}, "chief_couplings": [{"pair": "Ni–Ni", "distance_Å": 3.47, "neighbours": 6, "spins": "parallel", "J_meV": 3.62}, {"pair": "Ni–Ni", "distance_Å": 6.01, "neighbours": 6, "spins": "parallel", "J_meV": 0.06}, {"pair": "Ni–Ni", "distance_Å": 6.08, "neighbours": 6, "spins": "opposed", "J_meV": 0.02}, {"pair": "Ni–Ni", "distance_Å": 6.93, "neighbours": 6, "spins": "parallel", "J_meV": -0.72}, {"pair": "Ni–Ni", "distance_Å": 7.0, "neighbours": 6, "spins": "opposed", "J_meV": -0.22}]}, "measured": ["The measured magnetic order is antiferromagnetic, with ferromagnetic layers stacked antiferromagnetically, at low temperature (quoted by McGuire, arXiv:1704.08225, 2017).", "The measured Néel temperature is 52.3 K, by neutron scattering (Lindgard et al., Journal of Physics C: Solid State Physics, 1975).", "The measured Weiss temperature is 65 K, in the basal plane, by a Curie–Weiss fit to susceptibility, on a single crystal (Blei et al., Physical Review Materials, 2022).", "A real order can be non-collinear, or repeat over a longer distance than any of the few arrangements that are calculated.", "A measured Weiss temperature is the intercept of a fit, and depends on the range that is fitted and on the crystal field as well as on the exchange.", "Measured: Curie-Weiss temperature 68.2 K (Curie-Weiss fit above about 140 K, magnetic susceptibility).", "Measured: Curie-Weiss temperature 67 K (Curie-Weiss fit to paramagnetic susceptibility).", "Measured: Curie-Weiss temperature 67 K (Curie-Weiss fit above about 138 K).", "Measured: Néel temperature 50 K (hexagonal layer, weighted mean of several measurement methods).", "Measured: Néel temperature 49.6 K."], "ground_state": {"method": "r²SCAN+U+rVV10", "program": "dft", "energy_above_hull_meV_per_atom": 0, "magnetic_order": "antiferromagnetic"}, "notes_on_the_results": {"notes": ["They are fitted to E = −Σ J e·e over pairs of unit vectors, so a positive J favours parallel spins. There are 5 couplings, out to 7.0 Å, which take in those of longer bonds. The fit misses the energies by 0.02 meV per spin, where those energies span 16 meV per spin.", "All of one atom's couplings add up to: Ni +19.0 meV. In such a sum each counts as positive where it favours this order. In the model, parallel spins lie 1.2 meV per spin above this order, with the structure held.", "In the model this order is stable against every small turn, so no spiral, canting or other order lies lower."]}, "run_times": {"this_property": ["r²SCAN+U+rVV10 single point, 16 runs (spin-polarised): from 7 s (6 atoms, 100 k-points) to 15 s (12 atoms, 48 k-points) on 4 vCPUs (AMD EPYC), summing to 2.9 min.", "UppASD, classical Heisenberg Monte Carlo temperature scan with the model's ground state and spin waves (2 spins and 30 couplings per cell, supercells of some thousands of spins): 23 s on 16 vCPUs (AMD EPYC).", "Together these used 18 vCPU-minutes."]}}